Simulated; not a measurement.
{"formula": "C3H6N7NaO2", "space_group": "C2/c", "property": "relaxed structure and formation energy", "method": {"name": "r²SCAN+rVV10", "program": "dft", "known_error": "On molecular and organic crystals with hydrogen in our tests, none with a Hubbard U, it put 14 formation energies 0.1 eV per atom below their measured enthalpies, and made volumes 5% too small, on average. Its competing phases and elements may have used any of our builds. Put on one zero, their energies agreed within 0.13 meV per atom in nine of ten, but about one magnetic run in fifty ended in another state."}, "notes": ["The hull is built from a list of measured and predicted phases of these elements, in the same method. Most of those were relaxed by a learned potential and then loosely by DFT, which in a few left the potential's cell as it was.", "The formation energy leaves out zero-point energy, which matters with so much hydrogen.", "An organic compound can lie far above the hull and still keep, since its bonds change only over high barriers.", "The groups are judged by their atoms' distances, and leave out bonds to metals.", "A label such as Na1 counts that element's sites, in the structure's order.", "The formation energy is relative to bcc Na, graphite, O₂ molecules, N₂ molecules and H₂ molecules.", "Our list of phases has no other structure of this formula, so none was compared.", "The gap in r²SCAN+rVV10 is typically 20 to 30% too narrow, by our tests."], "values": {"formation_energy_eV_per_atom": -0.329, "energy_above_hull_meV_per_atom": 222, "cohesive_energy_eV_per_atom": 4.41, "band_gap_eV": 4.56, "gap_is_direct": true, "least_direct_gap_eV": 4.56, "density_g_per_cm3": 1.72, "volume_Å3_per_atom": 9.89, "magnetic_order": "none", "covalent_groups_of_non_metals_per_formula_unit": {"C3H2N7": 1, "H2O": 2}, "dimensions_of_bonding": 1, "is_polar": false, "nearest_neighbours_Å": {"O–H": 0.98, "C–H": 1.08, "C–N": 1.3, "N–N": 1.31, "Na–O": 2.32}, "neighbours": {"Na1 and Na2": "4 O at 2.32 to 2.36 Å and 2 N at 2.61 to 2.62 Å [NaO₄N₂ octahedron, angles 78 to 105°; 2 more N at 3.21 to 3.23 Å]", "C1": "3 N (2 at 1.33 and 1 at 1.39 Å)", "C2 and C3": "1 H at 1.08 Å and 2 N at 1.30 to 1.37 Å (N–C–N 110°)", "O1 and O2": "2 H at 0.98 to 0.99 Å (105 to 106° apart) and 2 Na at 2.32 to 2.36 Å (Na–O–Na 84°)", "N1, N2 and N7": "1 C at 1.30 to 1.33 Å and 1 N at 1.34 to 1.39 Å (C–N–N 104 to 107°)", "N3": "3 C (1 at 1.36, 1 at 1.37 and 1 at 1.39 Å)", "N4 and N5": "2 N at 1.31 to 1.34 Å (110° apart)", "N6": "1 C at 1.31 Å, 1 N at 1.39 Å (C–N–N 108°) and 2 Na at 2.61 and 2.62 Å", "H1, H2, H4 and H5": "1 O at 0.98 to 0.99 Å, facing 1 N at 1.79 to 1.95 Å (O–H···N 155 to 178°)", "H3 and H6": "1 C at 1.08 Å"}, "shortest_distances_of_other_pairs_Å": {"Na–Na": 3.13}, "lowest_mixture_of_other_formulas": [{"formula": "C3H6N6", "space_group": "P2_1/c", "share_of_atoms": 0.395, "formation_energy_eV_per_atom": -0.23}, {"formula": "NH4CH2O2N", "space_group": "Ibam", "share_of_atoms": 0.289, "formation_energy_eV_per_atom": -0.731, "structure_is_from": "the Materials Project"}, {"formula": "NaCON", "space_group": "R-3c", "share_of_atoms": 0.21, "formation_energy_eV_per_atom": -1.156, "structure_is_from": "our own calculations"}, {"formula": "N2", "space_group": "P4_2/mnm", "share_of_atoms": 0.105, "formation_energy_eV_per_atom": -0.047, "structure_is_from": "the Materials Project"}], "energy_above_that_mixture_meV_per_atom": 222}, "measured": ["Measured at 150 K: a = 13.033 Å, b = 10.843 Å, c = 12.846 Å and β = 119.73° (Safin et al., New J. Chem., 2017; COD 7056341). The relaxed volume is 4.7% smaller. In the measured cell, the relaxed fractional coordinates put every atom but H within 0.10 Å of its measured place, and every H within 0.25 Å. A measured place of H is often rough, above all where it was found with X-rays, which hardly see H and put it too near the atom that it is bonded to.", "Measured: volume 10.37 Å³/atom (150 K, diffraction)."], "structure": {"cell": {"a": 12.855, "b": 10.727, "c": 12.511, "beta": 119.43}, "sites": [["Na", "4a", 0, 0, 0], ["Na", "4e", 0, 0.0069, 0.25], ["C", "8f", 0.0028, 0.4866, 0.8769], ["C", "8f", 0.1714, 0.3464, 0.7103], ["C", "8f", 0.2117, 0.4558, 0.2291], ["O", "8f", 0.0827, 0.1407, 0.4215], ["O", "8f", 0.0818, 0.1356, 0.9116], ["N", "8f", 0.0509, 0.4002, 0.4018], ["N", "8f", 0.0837, 0.3962, 0.9149], ["N", "8f", 0.1191, 0.4617, 0.6832], ["N", "8f", 0.1687, 0.4226, 0.4585], ["N", "8f", 0.1877, 0.4572, 0.966], ["N", "8f", 0.1868, 0.0164, 0.2194], ["N", "8f", 0.2129, 0.1429, 0.2315], ["H", "8f", 0.0542, 0.2269, 0.4045], ["H", "8f", 0.0831, 0.227, 0.9147], ["H", "8f", 0.1205, 0.2609, 0.6853], ["H", "8f", 0.1663, 0.1102, 0.9583], ["H", "8f", 0.1696, 0.1457, 0.4609], ["H", "8f", 0.1976, 0.356, 0.2215]], "relaxed_in": "r²SCAN+rVV10", "before_relaxation": {"source": "a measured one from the Crystallography Open Database", "space_group": "C2/c", "cell": {"a": 13.033, "b": 10.843, "c": 12.846, "beta": 119.73}, "sites": [["Na", "4a", 0, 0, 0], ["Na", "4e", 0, 0.0051, 0.25], ["C", "8f", 0.0028, 0.4881, 0.8767], ["C", "8f", 0.1743, 0.3539, 0.711], ["C", "8f", 0.2098, 0.451, 0.2293], ["O", "8f", 0.081, 0.139, 0.4197], ["O", "8f", 0.0819, 0.1345, 0.9124], ["N", "8f", 0.0515, 0.4008, 0.4021], ["N", "8f", 0.0796, 0.3962, 0.913], ["N", "8f", 0.1199, 0.4662, 0.6839], ["N", "8f", 0.1688, 0.4258, 0.459], ["N", "8f", 0.1848, 0.4546, 0.9653], ["N", "8f", 0.1883, 0.0076, 0.2197], ["N", "8f", 0.2119, 0.1344, 0.2317], ["H", "8f", 0.0582, 0.2087, 0.4052], ["H", "8f", 0.0789, 0.211, 0.9124], ["H", "8f", 0.1312, 0.28, 0.6891], ["H", "8f", 0.1558, 0.1196, 0.9512], ["H", "8f", 0.1562, 0.1437, 0.4532], ["H", "8f", 0.1948, 0.3637, 0.2218]]}}, "notes_on_the_results": {"notes": ["DFT reaches this structure both by itself and after a learned potential has taken the relaxation's first steps. No distortion of lower symmetry was looked for, except any that an order of spins or orbitals brings, so the crystal may be unstable against one.", "Through its 4 O and 2 N, each Na shares faces with 2 Na. That count leaves out C.", "The strongest bonds, judged by their lengths, form chains, and the shortest contact between those is N–H at 1.79 Å. Between atoms other than H it is O–N at 2.77 Å.", "No moments survive from a start with parallel spins.", "The band gap is direct, at the zone-boundary point k = (1, 0, 0). Here k is in the reciprocal axes of the conventional cell."]}, "run_times": {"relaxation_and_ground_state": ["The learned potential PET-MAD, first guess at the structure, which DFT may not use (76 atoms): 31 s on 4 vCPUs (AMD EPYC).", "r²SCAN+rVV10 single point, 2 runs (76 atoms, 15 k-points, spin-polarised): 16 to 17 s each on 16 vCPUs (AMD EPYC).", "r²SCAN+rVV10 relaxation, 3 runs (76 atoms): from 25 s (9 k-points, 10 steps) to 43 s (15 k-points, 11 steps) on 16 vCPUs (AMD EPYC), summing to 95 s.", "r²SCAN+rVV10 single point with band energies, 2 runs (76 atoms, 16 k-points): 27 s (bands at 25 k-points) and 35 s (bands at 59 k-points) on 16 vCPUs (AMD EPYC).", "Together these used 53 vCPU-minutes."]}}